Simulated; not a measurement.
{"formula": "BaCu4S3", "space_group": "Cmcm", "property": "point defect", "of": {"defect": "Mg on Cu's site", "site": ["Cu", "8f", 0, 0.5026, 0.1267]}, "method": {"name": "HSE06 supercell at one k-point, with the atoms held where r²SCAN left them after a search in PBEsol, and corrected for its size", "program": "VASP 6.6.1, with our DFT code for the band gap and the permittivities, and pydefect 0.10.1 for the correction", "known_error": "Twenty donors' levels were 0.13 eV from measured ones on average, but the eight deeper than 0.1 eV were 0.3 off and the worst 1.2."}, "notes": ["Only the nearest neighbours are listed, so longer bonds may be left out.", "A shallow level's depth isn't the hybrid's own, since the model takes its mass and permittivity from the study in r²SCAN.", "The remaining notes are on the crystal's structure and ground state.", "r²SCAN puts Cu's and Ag's filled d levels too high, so such a compound's gap is typically 0.6 to 1.1 eV too narrow, and can close."], "caution": "Some of these results are doubtful; see the notes after them.", "values": {"host_band_gap_eV": 0.88, "stable_charges": [1, 0], "transition_levels": [{"charges": "+1/0", "above_valence_band_eV": 0.87, "below_conduction_band_eV": 0.01, "kind": "shallow donor"}]}, "structure": {"cell": {"a": 3.93, "b": 14.476, "c": 10.099}, "sites": [["Ba", "4c", 0, 0.2544, 0.25], ["Cu", "8f", 0, 0.092, 0.5218], ["Cu", "8f", 0, 0.5026, 0.1267], ["S", "4c", 0, 0.9422, 0.25], ["S", "8f", 0, 0.3504, 0.5513]], "relaxed_in": "r²SCAN", "starting_structure": "a measured one from the Crystallography Open Database"}, "ground_state": {"method": "r²SCAN", "program": "our DFT code", "energy_above_hull_meV_per_atom": 9, "magnetic_order": "none"}, "notes_on_the_results": {"notes": ["The perfect crystal gains by a distortion that a defect or a carrier set off in another calculation, so it is probably unstable at 0 K, and these numbers are for the undistorted form.", "Charges from +1 to −1 were calculated, in a supercell of 80 atoms whose images lie 10.1 Å apart. There, at one mean-value k-point, away from Γ, VASP relaxed 13 defect structures with PBEsol, and then, with r²SCAN, the best at each charge that the defect held. A relaxation stops, often at its first step in the second functional, once it is predicted to gain under 4 meV more in the first or 8 meV in the second, and that gain is counted. One that runs out of steps may have up to 50 meV left. The size correction (after Kumagai and Oba) uses a static permittivity of 14 to 29 by axis, from our DFT code's perturbation theory with r²SCAN. That functional gives this crystal a direct gap of only 0.46 eV, so the permittivity is a rough one, from a coarse k-mesh that avoids the points of high symmetry. Of two sites it is on the one that is lowest at a charge of +1, by 0.29 eV in PBEsol. Its other charges were started only there, and on another site its levels may differ.", "VASP then ran HSE06 on two of the defect's structures and on the perfect cell, with the atoms held. Those are the states that were stable in r²SCAN or might become so, and the hybrid hasn't tested any other charge. The valence-band top is the perfect cell's highest level, moved by r²SCAN's step from its k-point to the true top, and the gap of 0.9 eV is HSE06's by our DFT code.", "As the Fermi level rises through the gap, the defect's charge goes from +1 to 0. (+1/0) is shallow: no deeper state of its electron was found, and a hydrogen-like model with a calculated band mass of 0.3 free-electron masses binds it by roughly 0.01 eV. No negative state was found to be stable in the gap.", "Counting from the valence-band top, the study from r²SCAN's energies, in the same gap, has (+1/0) shallow, about 0.01 eV from the conduction-band bottom by a hydrogen-like model.", "At a charge of +1, it has 4 S at 2.45 to 2.50 Å and 2 Cu at 2.75 Å, where Cu had 3 S at 2.26 to 2.48 Å and 4 Cu at 2.49 to 2.62 Å (of which 2 Cu are now 3.54 Å away), and lies 1.3 Å off the site, and 2 Cu atoms have moved 1.4 to 1.5 Å off their sites.", "In HSE06 some of the charge is in a band at a charge of 0, so that state is left out.", "At a charge of −1 the extra electrons spread widely from each of the search's usual starting structures that settled in PBEsol, whose conduction band lies too low. So four distorted starting structures were relaxed again at a k-point where that band lies 0.54 eV higher. The lowest structure that kept those electrons localised gave no such state back at the usual k-point, with its atoms held. A DX centre isn't ruled out.", "These further numbers aren't settled. A state at a charge of 0 isn't counted, since some of the charge is in a band. If it is counted, then by HSE06's own states, at +1 and 0, (+1/0) lies 0.35 eV inside the conduction band. The energy of so spread an electron depends on the cell. At its one k-point, the perfect crystal's lowest empty level lies 0.62 eV above the conduction-band bottom, and the electron gains up to 0.09 eV by exchange with itself."]}, "run_times": {"this_property": ["Our DFT code, r²SCAN single point (16 atoms, 48 k-points): 18 s on 4 vCPUs (AMD EPYC).", "Our DFT code, HSE06 single point with band energies (16 atoms, 81 k-points, bands at 1 k-point): 3.9 min on 16 vCPUs (AMD EPYC).", "Our DFT code, HSE06 single point (16 atoms, 81 k-points): 3.2 min on 16 vCPUs (AMD EPYC).", "Our DFT code, r²SCAN single point with band energies (16 atoms, 81 k-points, bands at 4 k-points): 20 s on 4 vCPUs (AMD EPYC).", "Our DFT code, r²SCAN DFPT permittivity and Born charges with their ground state (16 atoms, 48 k-points): 6.2 min on 16 vCPUs (AMD EPYC).", "Our DFT code, r²SCAN DFPT Γ-point phonons with their ground state (16 atoms, 48 k-points): 50 min on 16 vCPUs (AMD EPYC).", "pydefect, finite-size charge corrections, 14 runs: 2 to 4 s each on 4 vCPUs, summing to 35 s.", "Its runs, timed or not, include those on the perfect crystal, and the semilocal search for the defect's structures."]}}